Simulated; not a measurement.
{"formula": "Sr2Ca6Mn7FeO24", "space_group": "Amm2", "property": "orbital make-up of the electronic states", "method": {"name": "r²SCAN+U (U = 1.7 eV on Mn and 2.5 eV on Fe), with Löwdin's projections of the states", "program": "our DFT code", "known_error": "In our tests on eleven compounds of Cr to Ni, VASP's U, which acts on other orbitals than our DFT code's, gave the d states 1 to 9 points more of the valence edge, in one made the lowest empty state another band's, and moved the d states' centre up by up to 0.4 eV and the anion's p down by up to 0.6 in the five where those were compared, while another choice of orbitals often changes a share by 10 to 60% of itself."}, "notes": ["Our DFT code projects the states on free atoms' orbitals, made orthogonal by Löwdin's method, and our own script averages over energy, so counts and shares are approximate.", "A shell's centre is the mean energy of the middle 80% of its filled states, over all its element's atoms, and its marks are the means around their 10% and 90% points. Its count includes its share of the bonds, so a formally empty shell has one too.", "What a shell has below the lowest energy that is counted, as in the 2s bands of N, O and F, is left out, so its count can be short.", "Energies are from the Fermi level, and states are counted down to −12 eV. A shell may have gaps between its marks, so its centre is a mean and needn't be a level. Weight in a distant band can pull a mark far out, and the centre too.", "The U lowers the filled states of the shell that it acts on and raises the empty ones, so these figures depend on its size.", "Densities of states are of both spins, and are converged to about 5%, except beside narrow peaks and in dips. Those at the Fermi level are averaged over about 0.1 eV, so beside a steep edge they take in its tail.", "The rest of the states lies in shells that aren't named, such as most elements' outer s, or in no orbital, as between the atoms. Most metals' empty p shells aren't projected on, so their neighbours' counts and shares take in part of that weight.", "The empty d shells of Sr and Ca are projected on for the shares, and not for the counts.", "The d shells of Sr and Ca are wide enough to take in part of the neighbours' states, so their weight at the Fermi level can be too high.", "The remaining notes are on the crystal's structure and ground state.", "r²SCAN+U can choose the wrong magnetic order, or give one to a crystal that really has none."], "caution": "The crystal's structure or ground state is in some doubt; see the notes after the results.", "structure": {"cell": {"a": 7.509, "b": 10.621, "c": 10.621}, "sites": [["Sr", "4c", 0.2498, 0, -0.0004], ["Ca", "4c", 0.25, 0, 0.5], ["Ca", "8f", 0.2496, 0.2504, 0.2499], ["Mn", "2a", 0, 0, 0.2514], ["Mn", "2a", 0, 0, 0.748], ["Mn", "2b", 0.5, 0, 0.748], ["Mn", "4d", 0, 0.2482, 0.4998], ["Mn", "4e", 0.5, 0.2485, 0.4999], ["Fe", "2b", 0.5, 0, 0.2515], ["O", "4c", 0.2492, 0, 0.2535], ["O", "4c", 0.2499, 0, 0.7463], ["O", "4d", 0, 0.1242, 0.3758], ["O", "4d", 0, 0.124, 0.6238], ["O", "4d", 0, 0.128, 0.8717], ["O", "4d", 0, 0.1281, 0.1276], ["O", "4e", 0.5, 0.1239, 0.624], ["O", "4e", 0.5, 0.1243, 0.3765], ["O", "4e", 0.5, 0.1278, 0.8717], ["O", "4e", 0.5, 0.1286, 0.1275], ["O", "8f", 0.2497, 0.2466, 0.4997]], "relaxed_in": "r²SCAN+U (U = 1.7 eV on Mn and 2.5 eV on Fe)", "starting_structure": "a calculated one from the Materials Project"}, "values": {"filled_shells": {"Mn 3d": {"electrons_per_atom": 4.8, "centre_eV": -4.39, "lower_mark_eV": -5.8, "upper_mark_eV": -1.2}, "Fe 3d": {"electrons_per_atom": 5.6, "centre_eV": -5.79, "lower_mark_eV": -7.0, "upper_mark_eV": -1.7}, "O 2p": {"electrons_per_atom": 5.1, "centre_eV": -2.69, "lower_mark_eV": -5.6, "upper_mark_eV": -0.6}}, "states_at_the_fermi_level_per_eV_per_atom": 0.078, "mean_states_per_eV_per_atom_in_ranges_from_the_fermi_level": {"−1.5 to 0 eV": 0.84, "−0.3 to 0 eV": 0.31, "0 to 0.3 eV": 0.033, "0 to 1.5 eV": 0.042}, "shares_at_the_fermi_level_percent": {"O 2p": 90, "Fe 3d": 4, "Mn 3d": 3, "Ca 3d": 1, "the rest": 2}, "states_at_the_fermi_level_per_eV_per_atom_of_its_element": {"Sr 4d": 0.003, "Ca 3d": 0.004, "Mn 3d": 0.015, "Fe 3d": 0.14, "O 2p": 0.12}}, "ground_state": {"method": "r²SCAN+U", "program": "our DFT code", "energy_above_hull_meV_per_atom": 60, "magnetic_order": "ferrimagnetic"}, "notes_on_the_results": {"notes": ["Within 1.5 eV of the Fermi level the density of states, per eV and atom and averaged over about 0.1 eV, is highest (1.39) at −1.25 eV. It stays above half of that from −2.03 to −0.43 eV, which reaches beyond those 1.5 eV. Within 1.5 eV of the Fermi level it is lowest (0.019) at +0.90 eV.", "The remaining notes are on the crystal's structure and ground state.", "The electrons with a U may settle in several states, and this is the lowest that a search found in this cell.", "The crystal comes out as a metal with its U, which suits insulators: a U favours moments, and an order of charges or orbitals that would open a gap can be missed."]}, "run_times": {"this_property": ["Our DFT code, r²SCAN+U single point with density of states, 2 runs (40 atoms, 5×5×5 k-mesh, 9×9×9 k-mesh for the density of states, spin-polarised): 12 to 15 min each on 16 vCPUs.", "Of these, the runs added for the analysis of the shells (methods run: r²SCAN+U) used 4.1 vCPU-hours.", "Of these, the runs added for the analysis of the Fermi level (methods run: r²SCAN+U) used 3.1 vCPU-hours.", "A calculation may also rest on runs that weren't added for it."]}}